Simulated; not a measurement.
{"formula": "Mg4In2Ga", "space_group": "Cmcm", "property": "orbital make-up of the electronic states", "method": {"name": "r²SCAN, with Löwdin's projections of the states", "program": "our DFT code", "known_error": "In our tests on 61 crystals, our DFT code and VASP agreed within 0.05 eV on a centre and 1 point on a share nine times in ten, but another choice of orbitals often changes a share by 10 to 60% of itself, and typically moves a centre by 0.1 eV, or by 0.3 for an early metal's d and 0.7 for a metal's p."}, "notes": ["Our DFT code projects the states on free atoms' orbitals, made orthogonal by Löwdin's method, and our own script averages over energy, so counts and shares are approximate.", "A shell's centre is the mean energy of the middle 80% of its filled states, over all its element's atoms, and its marks are the means around their 10% and 90% points. Its count includes its share of the bonds, so a formally empty shell has one too.", "Energies are from the Fermi level, and states are counted down to −17 eV. A shell may have gaps between its marks, so its centre is a mean and needn't be a level. Weight in a distant band can pull a mark far out, and the centre too.", "Densities of states are of both spins, and are converged to about 5%, except beside narrow peaks and in dips. Those at the Fermi level are averaged over about 0.1 eV, so beside a steep edge they take in its tail.", "The rest of the states lies in shells that aren't named, such as most elements' outer s, or in no orbital, as between the atoms. Most metals' empty p shells aren't projected on, so their neighbours' counts and shares take in part of that weight.", "These states are calculated without spin–orbit coupling, which would split In 5p."], "caution": "The crystal's structure or ground state is in some doubt; see the notes after the results.", "values": {"filled_shells": {"In 5s": {"electrons_per_atom": 1.5, "centre_eV": -5.55, "lower_mark_eV": -8.4, "upper_mark_eV": -1.4}, "In 5p": {"electrons_per_atom": 3.0, "centre_eV": -2.83, "lower_mark_eV": -6.5, "upper_mark_eV": -0.6}, "Ga 4s": {"electrons_per_atom": 1.7, "centre_eV": -5.98, "lower_mark_eV": -7.8, "upper_mark_eV": -2.1}, "Ga 4p": {"electrons_per_atom": 3.1, "centre_eV": -2.29, "lower_mark_eV": -5.1, "upper_mark_eV": -0.4}}, "states_at_the_fermi_level_per_eV_per_atom": 0.38, "mean_states_per_eV_per_atom_in_ranges_from_the_fermi_level": {"−1.5 to 0 eV": 0.37, "−0.3 to 0 eV": 0.38, "0 to 0.3 eV": 0.36, "0 to 1.5 eV": 0.37}, "shares_at_the_fermi_level_percent": {"In 5p": 33, "Ga 4p": 32, "In 5s": 8, "Ga 4s": 2, "the rest": 25}, "states_at_the_fermi_level_per_eV_per_atom_of_its_element": {"In 5s": 0.1, "In 5p": 0.45, "Ga 4s": 0.041, "Ga 4p": 0.87}}, "structure": {"cell": {"a": 4.524, "b": 9.15, "c": 15.25}, "sites": [["Mg", "4a", 0, 0, 0], ["Mg", "4c", 0, 0.3162, 0.25], ["Mg", "8f", 0, 0.3825, 0.6465], ["In", "8f", 0, 0.3082, 0.0593], ["Ga", "4c", 0, 0.0046, 0.25]], "relaxed_in": "r²SCAN", "starting_structure": "a calculated one from the Alexandria database"}, "ground_state": {"method": "r²SCAN", "program": "our DFT code", "energy_above_hull_meV_per_atom": 86, "magnetic_order": "none"}, "notes_on_the_results": {"notes": ["Within 1.5 eV of the Fermi level the density of states, per eV and atom and averaged over about 0.1 eV, is highest (0.45) at the upper end of that range. Within 1.5 eV of the Fermi level it is lowest (0.32) at −0.50 eV.", "The remaining notes are on the crystal's structure and ground state.", "The crystal's relaxation moved far from the starting structure."]}, "run_times": {"this_property": ["Our DFT code, r²SCAN single point with density of states (14 atoms, 243 k-points, 1,280-point k-mesh for the density of states): 72 s on 16 vCPUs (Intel Xeon)."]}}